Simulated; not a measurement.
{"formula": "Tl2PbPuS4", "space_group": "P2/m", "property": "effective masses", "method": {"name": "r²SCAN+rVV10 without spin–orbit coupling or phonons, as the bare bands' conductivity masses, averaged over each edge's carriers at 300 K", "program": "The DFT code and BoltzTraP2 26.3.1", "known_error": "We have no test on magnets or on bands as narrow as its electrons', whose masses depend strongly on the functional, and whose real carriers often hop as small polarons."}, "notes": ["A carrier's mass is the harmonic mean over directions.", "The distance to the next band is the least at one k-point, among the states within 0.1 eV of the edge.", "The moments are held in their order, which a real crystal may have lost at 300 K. Another order, even of nearly the same energy, can halve or double a heavy mass.", "In reality an actinide's 5f bands are much changed by spin–orbit coupling and by correlation, which are left out, so the figures for any edge that is made of them are only a rough guide.", "The remaining notes are on the crystal's structure and ground state.", "A partly filled 5f shell has several states in r²SCAN, and a calculation can end in one that is up to 0.1 eV per atom above the lowest, with another gap and another ranking of the magnetic orders.", "r²SCAN puts the filled 5f levels of plutonium too high and the empty ones too low, so the real gap may be much wider than r²SCAN's.", "r²SCAN+rVV10 can choose the wrong magnetic order, or give one to a crystal that really has none."], "caution": "Some of these results are doubtful; see the notes after them.", "structure": {"cell": {"a": 7.191, "b": 4.124, "c": 7.658, "beta": 107.93}, "sites": [["Tl", "1a", 0, 0, 0], ["Tl", "1e", 0.5, 0.5, 0], ["Pb", "1f", 0, 0.5, 0.5], ["Pu", "1g", 0.5, 0, 0.5], ["S", "2m", 0.2651, 0, 0.7094], ["S", "2n", 0.2849, 0.5, 0.2969]], "relaxed_in": "r²SCAN+rVV10", "starting_structure": "a calculated one from the Alexandria database"}, "values": {"electron_mass_mₑ": 16, "electron_masses_by_direction_mₑ": {"at 8° from a": 8.1, "along b": 22, "at 8° from the normal to the ab plane": 41}, "electron_density_of_states_mass_mₑ": 12, "effective_density_of_conduction_states_at_300_K_per_cm3": 1e+21, "distance_to_the_next_conduction_band_of_its_spin_eV": 0.0, "hole_mass_mₑ": 0.39, "hole_masses_by_direction_mₑ": {"along b": 0.25, "at 2° from [101]": 0.31, "at 6° from [10−1]": 2.9}, "hole_density_of_states_mass_mₑ": 0.57, "effective_density_of_valence_states_at_300_K_per_cm3": 1.1e+19, "distance_to_the_next_valence_band_of_its_spin_eV": 0.62}, "ground_state": {"method": "r²SCAN+rVV10", "program": "dft", "energy_above_hull_meV_per_atom": 18, "magnetic_order": "antiferromagnetic"}, "notes_on_the_results": {"notes": ["The gap of these bands, 0.13 eV, is well under HSE06's, 0.53, so a light band's mass is probably too light.", "The magnetic cell is twice as large as the crystal's primitive cell. That folds the bands, so the next band can be the same one, brought from another wavevector.", "The remaining notes are on the crystal's structure and ground state.", "The ground state's moments on plutonium are the spins alone, without the orbital moments that spin–orbit coupling brings. The real moments on plutonium, and their order, may be quite different, or they may vanish."]}, "run_times": {"this_property": ["r²SCAN+rVV10 single point with band energies, 7 runs (16 atoms, 224 k-points, spin-polarised): from 95 s (bands at 1 k-point) to 3.9 min (bands at 320 k-points) on 16 vCPUs (Intel Xeon), summing to 19 min.", "BoltzTraP2, band interpolation and Boltzmann transport (16 atoms, 8 bands, 778 irreducible k-points): 25 s on 4 vCPUs (AMD EPYC).", "Together these used 5.1 vCPU-hours."]}}